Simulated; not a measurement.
{"formula": "Hg(BF4)Cl", "space_group": "C2/m", "property": "refractive index and optical absorption", "method": {"name": "r²SCAN+rVV10 by independent particles, moved to HSE06's gap, without excitons, local fields, phonons or spin–orbit coupling", "program": "dft", "known_error": "In our tests on 54 crystals with direct gaps over 1.2 eV, it missed the refractive index measured below the gap by 3% on average, while Abbe numbers were about a quarter too high, and absorption near the edge was often only half the measured."}, "notes": ["Local fields would lower the index and the absorption most for light polarised perpendicular to its layers. In our tests on four layered semiconductors, that index less the one within the layers was 0.2 to 0.6 too high, so a large birefringence may be half the real one, and a small one many times too small or of the wrong sign. If p, d or f levels of Hg form a band edge, spin–orbit coupling mixes them, which can brighten a weak or forbidden transition, though not one that parity forbids, and can shrink the spread between polarisations.", "The onsets share the error of HSE06's gap. In our tests on 150 semiconductors to which it gave 1 to 4 eV, HSE06 missed the measured gap by 0.3 eV on average, and was up to about 1 eV too narrow in ionic ones.", "The remaining notes are on the crystal's structure and ground state.", "The gap of a halide in r²SCAN+rVV10 is typically 25 to 35% too narrow, by our tests."], "caution": "The crystal's structure or ground state is in some doubt; see the notes after the results.", "values": {"refractive_index_at_long_wavelengths": 1.62, "electronic_permittivity": 2.61, "refractive_index_at_589_nm": 1.64, "refractive_index_at_589_nm_by_polarisation": {"along b": 1.53, "at 52° from a": 1.64, "at 19° from c": 1.74}, "birefringence_at_long_wavelengths": 0.191, "birefringence_at_589_nm": 0.214, "abbe_number": 34, "onset_of_direct_absorption_at_1_per_μm_eV": 4.38, "onset_above_band_gap_eV": 0.42, "onset_of_direct_absorption_at_10_per_μm_eV": 4.93, "direct_absorption_at_589_nm_per_μm": 0, "efficiency_of_an_ideal_solar_cell_0.5_μm_thick_by_direct_absorption_percent": 0.0}, "structure": {"cell": {"a": 8.141, "b": 6.999, "c": 9.33, "beta": 122.33}, "sites": [["Hg", "4i", 0.1747, 0, 0.2185], ["B", "4i", 0.2749, 0, 0.6051], ["Cl", "4i", 0.219, 0, 0.9872], ["F", "4i", 0.1199, 0, 0.4281], ["F", "4i", 0.5522, 0, 0.3904], ["F", "8j", 0.2441, 0.3371, 0.32]], "relaxed_in": "r²SCAN+rVV10", "starting_structure": "a calculated one from the Alexandria database"}, "ground_state": {"method": "r²SCAN+rVV10", "program": "dft", "energy_above_hull_meV_per_atom": 7, "magnetic_order": "none"}, "notes_on_the_results": {"notes": ["Every transition is moved up by 1.09 eV, which makes the least direct gap 4.12 eV, as in HSE06. The band gap in HSE06 is 3.96 eV, and without phonons nothing is absorbed between the two.", "The transition across r²SCAN+rVV10's least direct gap, at Γ, is weak: its Kane energy 2|p|²/m is 0.20 eV, as a mean over polarisations. The first transition at that point whose mean Kane energy is 1 eV or more lies 1.76 eV higher.", "Some polarisation reaches 1 per μm at 4.15 eV, and each has done so by 5.40 eV. But they don't all reach it at once until 6.43 eV.", "Up to 11 eV, the mean ε₂, smoothed by 0.1 eV, has 7 peaks, of which the lowest in energy and the most prominent are 1.1 at 5.1 eV, 1.4 at 5.7 eV, 1.8 at 6.5 eV and 2.6 at 10.8 eV.", "The remaining notes are on the crystal's structure and ground state.", "The crystal's relaxation moved far from the starting structure."]}, "run_times": {"this_property": ["HSE06 single point with band energies (14 atoms, 48 k-points, bands at 3 k-points): 26 s on 16 vCPUs (Intel Xeon).", "r²SCAN+rVV10 single point with independent-particle optics (14 atoms, 72 k-points, 36-point k-mesh for the optics, 105 bands, k·p interpolation between the k-points): 65 s on 4 vCPUs (Intel Xeon).", "r²SCAN+rVV10 single point with independent-particle optics (14 atoms, 72 k-points, 1 k-point for the optics, 24 empty bands): 36 s on 4 vCPUs (Intel Xeon).", "Together these used 14 vCPU-minutes."]}}